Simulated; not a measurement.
{"property": "adsorption energy", "adsorbate": "SiH4", "adsorbate_name": "silane", "adsorbate_formula": "H4Si", "surface": "a free monolayer of WSe₂", "series": ["Adsorption of the hydrides of Si, P, S and Cl on a free monolayer of WSe₂, changing the element", "Adsorption of the chlorosilanes on a free monolayer of WSe₂, changing the number of Cl", "Adsorption of the methylsilanes on a free monolayer of WSe₂, changing the number of methyl groups", "Adsorption of the dimethylaminosilanes on a free monolayer of WSe₂, changing the number of amino groups", "Adsorption of the compounds SiX4 on a free monolayer of WSe₂, changing the ligands", "Adsorption of the compounds MH4 on a free monolayer of WSe₂, changing the central atom M", "Adsorption of SiH4 on layered materials, changing the material"], "definition": "The energy of the slab with one adsorbate, less those of the relaxed clean slab and the free adsorbate, so that a negative one means binding. It has no zero-point, thermal or spin–orbit term.", "method": "Plane-wave PAW DFT, with a dipole correction and Gaussian smearing of 0.01 eV, extrapolated to none. r²SCAN+rVV10 relaxed the slabs at a cutoff of 570 eV with a shifted 2×2 mesh. rev-vdW-DF2, RPBE-D3, HSE06-D3 and ωB97M-V are self-consistent single points on those structures, at 510 eV (570 for ωB97M-V). D3 is the dftd3 library's, with zero damping for RPBE and Becke–Johnson damping for HSE06. The free adsorbate is in a box, at Γ. The DFT code's cutoffs are the middle of a smooth edge, and its single points have its search for lower electronic states. The slab's runs have no spin, and that with the adsorbate was tested for a magnetic state.", "slab": "The sheet has the bulk crystal's lattice, and one atom is held so that it can't drift. Its cell has 32 Se and 16 W, and one adsorbate on one side, which is 0.66 per nm².", "search": "The learned potential PET-MAD with D3 proposed poses from 80 starts and 48 further moves. DFT took a few steps in 10 trials, and went on to relax 4. The search was for the whole molecule, and didn't look for its reactions, whose products may lie much lower. Starts were put in contact, so a barrier may lie between the gas and a structure here.", "known_errors": "Against 9 measured energies of hydrocarbons, N₂ and CO on graphite or graphene, r²SCAN+rVV10 passed our check. It missed them by 0.01 eV on average (3% of their mean), and changes between like cases by 0.02 eV (7%). The other methods' errors in the energies were 6% in rev-vdW-DF2 and 6% in RPBE-D3. None of those adsorbates had Si, so this case counts as unchecked. In 76 adsorptions of molecules on silicon and, less often, its oxide and nitride, mostly weak ones, the mean differences from our values corrected to CCSD(T) were 8% (0.05 eV) for r²SCAN+rVV10, 10% for rev-vdW-DF2, 12% for ωB97M-V, 15% for RPBE-D3 and 17% for HSE06-D3. In 70 random cases, two searches that were at least as thorough as this one differed by over 0.05 eV in five (by up to 1.2 eV, or about 50%), and in a sixth only one of them found a minimum with the molecule whole. So a lower structure is missed in a few per cent or more. In 25 cases, 1.3 to 2 times the area moved the energy by 0.02 eV on average (1%), and 0.19 at most. In 27 cases on nine crystalline faces, a slab half as thick again moved it by 0.01 eV on average (1%) and 0.08 at most, but on rutile TiO₂(110) the thickness moved it by up to 0.3 eV (12%).", "adsorption_energy_eV": {"r²SCAN+rVV10": -0.18, "rev-vdW-DF2": -0.18, "RPBE-D3": -0.23, "HSE06-D3": -0.33, "ωB97M-V": -0.23}, "agreement": "The 5 functionals agree on the sign. They span 0.15 eV, or 83% of r²SCAN+rVV10's value.", "in_r²SCAN+rVV10": {"geometry": {"about": "A bond here is a distance within 0.4 Å of the sum of two covalent radii, or 0.3 Å with H.", "binding": "No atom of it is within bonding distance of the surface, and it has no ordinary hydrogen bond.", "pair_that_comes_nearest_to_a_bond_ang": {"adsorbate Si to surface Se": 3.56}, "height_of_its_lowest_Si_over_the_outermost_Se_ang": 3.54, "its_most_changed_bonds_free_and_adsorbed_ang": {"Si–H": [[1.481, 1.483], [1.481, 1.483], [1.481, 1.483], [1.481, 1.483]]}, "largest_move_in_the_slab_but_for_H_ang": {"Se": 0.01}, "shortest_distance_to_its_periodic_images_ang": 10.78}, "parts_of_the_energy_eV": {"straining_the_slab": 0.0, "straining_the_adsorbate": 0.0, "joining_the_two_in_those_shapes": -0.18}, "rVV10's_term_within_the_whole_eV": -0.13, "bader_charges_e": {"net_on_the_adsorbate's_atoms": -0.01}, "dipole_of_the_free_adsorbate_debye": 0.0, "shift_of_the_vacuum_level_on_adsorption_eV": 0.0, "vibrations": {"about": "Harmonic and unscaled. The slab is fixed. Modes against the surface are rough, and those under 100 cm⁻¹ aren't listed.", "free_per_cm": [2243, 2243, 2242, 2233, 977, 977, 908, 907, 907], "adsorbed_per_cm": [2231, 2229, 2228, 2220, 970, 970, 902, 901, 895, 187, 185], "change_of_zero_point_energy_on_adsorption_eV": 0.02}, "structure": {"about": "In Å, from the slab's nearest atom, with z along the outward normal.", "cell_ang": [[13.2, 0.0, 0.0], [-6.6, 11.431, 0.0], [0.0, 0.0, 20.0]], "adsorbate": ["Si 0.08 0.07 3.55", "H 1.24 0.81 3.01", "H 0.12 0.10 5.04", "H 0.13 -1.34 3.08", "H -1.17 0.71 3.08"], "nearest_atoms_of_the_slab": ["Se 0.00 0.00 0.00", "Se 1.65 2.86 0.01", "Se 3.30 0.00 0.01", "Se 1.65 -2.86 0.01", "Se -1.65 2.86 0.01", "Se -3.30 0.00 0.01", "Se -1.65 -2.86 0.01", "W 1.65 0.95 -1.66", "W -1.65 0.95 -1.66", "W 0.00 -1.91 -1.66"]}}, "orbital_levels_from_the_vacuum_eV": {"about": "A thin slab's edges differ from a thick crystal's, and may be those of either face. An empty level within 1.2 eV of the vacuum is left out.", "r²SCAN+rVV10": {"clean_slab_over_the_whole_zone": {"highest_filled": -5.35, "lowest_empty": -3.65}, "free_adsorbate": {"highest_filled": -8.83}, "clean_slab_on_the_mesh": {"highest_filled": -5.4, "lowest_empty": -3.58}, "with_the_adsorbate_on_the_mesh": {"highest_filled": -5.4, "lowest_empty": -3.58, "shares_of_those_on_the_adsorbate": [0.0, 0.0]}}, "HSE06": {"clean_slab_over_the_whole_zone": {"highest_filled": -5.48, "lowest_empty": -3.44}, "free_adsorbate": {"highest_filled": -9.45}, "clean_slab_on_the_mesh": {"highest_filled": -5.54, "lowest_empty": -3.36}, "with_the_adsorbate_on_the_mesh": {"highest_filled": -5.55, "lowest_empty": -3.37, "shares_of_those_on_the_adsorbate": [0.0, 0.0]}}}, "runs_below": "They are those on the slab with its adsorbate, and any that ran out of memory. The references' had like inputs, and are left out with their warnings. The first steps were stopped after six on purpose, which the DFT code can call a failure.", "run_times": ["search for poses with the learned potential PET-MAD-S 1.6.0 and D3 (53 atoms): 265 s on 16 vCPUs (Intel Xeon).", "r²SCAN+rVV10 first steps from several poses in the DFT code, 3 runs (53 atoms): 188 to 721 s each on 8 vCPUs (AMD EPYC).", "r²SCAN+rVV10 relaxation, 2 runs (53 atoms): 76 to 82 s each on 8 vCPUs (AMD EPYC).", "r²SCAN+rVV10 forces at displaced structures, for vibrations, in the DFT code (53 atoms): 2,241 s on 8 vCPUs (AMD EPYC).", "r²SCAN+rVV10 single point, 2 runs (53 atoms): 1,355 to 1,487 s each on 8 vCPUs (Intel Xeon).", "rev-vdW-DF2 and RPBE single points (53 atoms): 70 s on 8 vCPUs (AMD EPYC).", "HSE06 single point (53 atoms): 18 s on one H200.", "ωB97M-V single point (53 atoms): 51 s on one H200."]}